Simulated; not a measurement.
{"formula": "K2CuNbS4", "space_group": "Fddd", "property": "surface energy and band edges", "of": {"face": "(0 1 0)", "termination": "2 S, with K2CuNb at 1.32 Å beneath it as cut"}, "method": {"name": "r²SCAN+rVV10 on a slab, with HSE06 for the band edges that are marked so", "program": "dft", "known_error": "In our tests on ten faces, ionisation energies were on average 0.4 eV off in HSE06 and 0.8 in r²SCAN, and up to 1.1 and 1.7 too low (MgO), and seven faces' affinities 0.3 and 0.4 eV off on average, and up to 0.9 and 1.2; the surface energy is untested."}, "notes": ["The band edges are the crystal's own, and leave out the face's states in the gap.", "The cut breaks 19.0 K–S (3.36 to 3.49 Å) bonds per nm², for the two new faces together.", "The slab is bare and stoichiometric. A learned potential (PET-OMat) chose its cut and starting positions, from which r²SCAN+rVV10 relaxed it, with its middle held. A reconstruction may have been missed.", "The remaining notes are on the crystal's structure and ground state.", "r²SCAN+rVV10 puts Cu's and Ag's filled d levels too high, so such a compound's gap is typically 0.6 to 1.1 eV too narrow, and can close."], "structure": {"origin_choice": 2, "cell": {"a": 5.525, "b": 12.969, "c": 22.868}, "sites": [["K", "16g", 0.125, 0.125, 0.446], ["Cu", "8a", 0.125, 0.125, 0.125], ["Nb", "8b", 0.125, 0.125, 0.625], ["S", "32h", 0.1196, 0.2732, 0.9313]], "relaxed_in": "r²SCAN+rVV10", "starting_structure": "a measured one from the Crystallography Open Database", "slab": {"atoms": 48, "thickness_A": 19.5, "surface_cell": {"a": 5.52, "b": 11.76, "gamma": 76.4}}}, "values": {"surface_energy_J_per_m2": 0.36, "ionisation_energy_eV": 5.52, "electron_affinity_eV": 3.32, "ionisation_energy_hse06_eV": 6.04, "electron_affinity_hse06_eV": 3.06, "gap_at_face_eV": 1.58, "filled_surface_states_above_valence_top_eV": 0.62, "tensile_surface_stress_averaged_over_directions_N_per_m": -0.2, "outer_atoms_move_out_from_slab_middle_A": {"S": -0.21}}, "ground_state": {"method": "r²SCAN+rVV10", "program": "dft", "energy_above_hull_meV_per_atom": 0, "magnetic_order": "none"}, "run_times": {"this_property": ["The learned potential PET-OMat, first guess at the structure, which DFT may not use (16 atoms): 10 s on 4 vCPUs (Intel Xeon).", "The learned potential PET-OMat, screening and relaxations of candidate slabs, 3 runs (at most 128 atoms): from 52 s (1 face) to 6.5 min (15 faces) on 16 vCPUs (AMD EPYC), summing to 8.7 min.", "r²SCAN+rVV10 relaxation in a fixed cell, 6 runs (cell with vacuum): from 15 s (32 atoms, 6 k-points, 5 steps) to 40 s (16 atoms, 9 k-points, 4 steps) on 16 vCPUs, summing to 2.9 min.", "r²SCAN+rVV10 single point, 6 runs: from 7 s (16 atoms, 32 k-points) to 50 s (32 atoms, 3 k-points, cell with vacuum) on 4 vCPUs, summing to 1.9 min.", "r²SCAN+rVV10 single point, 6 runs (cell with vacuum): from 9 s (32 atoms, 12 k-points) to 28 s (48 atoms, 8 k-points) on 16 vCPUs, summing to 1.8 min.", "r²SCAN+rVV10 single point with band energies, 3 runs (cell with vacuum): from 47 s (32 atoms, 12 k-points, bands at 29 k-points) to 74 s (48 atoms, 8 k-points, bands at 18 k-points) on 16 vCPUs (Intel Xeon), summing to 2.8 min.", "r²SCAN+rVV10 single point with band energies, 2 runs (16 atoms, bands at 1 k-point): 12 s (30 k-points) and 45 s (24 k-points) on 4 vCPUs (Intel Xeon).", "HSE06 single point with band energies (16 atoms, 30 k-points, bands at 2 k-points): 33 s on 16 vCPUs (Intel Xeon).", "HSE06 single point, 3 runs (cell with vacuum): from 18 s (16 atoms, 6 k-points) to 63 s (32 atoms, 6 k-points) on 16 vCPUs (Intel Xeon), summing to 2.3 min.", "Together these used 5.3 vCPU-hours.", "These runs were for 3 cuts of its faces together."]}}